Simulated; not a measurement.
{"formula": "Ba2Mg3F10", "space_group": "C2/m", "property": "point defect", "of": {"defect": "O on F's site", "site": ["F", "4i", 0.3664, 0, 0.2566]}, "method": {"name": "HSE06 supercell at one k-point, with the atoms held where r²SCAN left them after a search in PBEsol, and corrected for its size", "program": "VASP 6.6.1, with our DFT code for the band gap and the permittivities, and pydefect 0.10.1 for the correction", "known_error": "Only two deep acceptors' levels were checked, which were 0.06 and 0.13 eV deeper than measured."}, "notes": ["Each charge's spin was chosen at a k-point that splits degenerate levels, and in PBEsol unless another came close there, so a higher one may be the true one. Only the nearest neighbours are listed, so longer bonds may be left out.", "The remaining notes are on the crystal's structure and ground state.", "The gap of a halide in r²SCAN is typically 25 to 35% too narrow, by our tests."], "caution": "Some of these results are doubtful; see the notes after them.", "values": {"host_band_gap_eV": 9.49, "stable_charges": [1, 0, -1], "transition_levels": [{"charges": "+1/0", "above_valence_band_eV": 1.8, "below_conduction_band_eV": 7.69}, {"charges": "0/-1", "above_valence_band_eV": 4.42, "below_conduction_band_eV": 5.06}]}, "structure": {"cell": {"a": 18.487, "b": 5.931, "c": 7.783, "beta": 112}, "sites": [["Ba", "4i", 0.1143, 0, 0.7203], ["Ba", "4i", 0.2172, 0, 0.3154], ["Mg", "4g", 0, 0.2465, 0], ["Mg", "4i", 0.3227, 0, 0.984], ["Mg", "4i", 0.4262, 0, 0.5456], ["F", "4e", 0.25, 0.25, 0], ["F", "4h", 0, 0.2805, 0.5], ["F", "4i", 0.0168, 0, 0.1801], ["F", "4i", 0.2634, 0, 0.7195], ["F", "4i", 0.3664, 0, 0.2566], ["F", "4i", 0.4781, 0, 0.8179], ["F", "8j", 0.1107, 0.2473, 0.0263], ["F", "8j", 0.148, 0.262, 0.4736]], "relaxed_in": "r²SCAN", "starting_structure": "a calculated one from the Materials Project"}, "ground_state": {"method": "r²SCAN", "program": "our DFT code", "energy_above_hull_meV_per_atom": 0, "magnetic_order": "none"}, "notes_on_the_results": {"notes": ["Charges from +1 to −1 were calculated, in a supercell of 60 atoms whose images lie 9.7 Å apart. There, at one mean-value k-point, away from Γ, VASP relaxed 13 defect structures with PBEsol, and then, with r²SCAN, the best at each charge that the defect held. A relaxation stops, often at its first step in the second functional, once it is predicted to gain under 4 meV more in the first or 8 meV in the second, and that gain is counted. One that runs out of steps may have up to 50 meV left. The size correction (after Kumagai and Oba) uses a static permittivity of 8.7 to 11.4 by axis. Of three sites it is on the one that is lowest at a charge of −1, by 0.14 and 0.39 eV in PBEsol. Its other charges were started only there, and on another site its levels may differ. Of the eight sites that F has, only three were calculated.", "VASP then ran HSE06 on three of the defect's structures and on the perfect cell, with the atoms held. Those are the states that were stable in r²SCAN or might become so, and the hybrid hasn't tested any other charge. The valence-band top is the perfect cell's highest level, moved by r²SCAN's step from its k-point to the true top, and the gap of 9.5 eV is HSE06's by our DFT code.", "As the Fermi level rises through the gap, the defect's charge goes from +1 to 0, then −1. (+1/0) lies 1.80 eV above the valence-band top and 7.69 eV below the conduction-band bottom. (0/−1) lies 4.42 eV above the valence-band top and 5.06 eV below the conduction-band bottom.", "Counting from the valence-band top, the study from r²SCAN's energies, in the same gap, has (+1/0) at 1.91 eV; (0/−1) at 4.39 eV.", "At a charge of −1, it has 2 Mg at 1.93 to 2.00 Å and 2 Ba at 2.71 to 2.84 Å, where F had 2 Mg at 1.97 to 2.10 Å and 1 Ba at 2.98 Å. At a charge of 0, with one unpaired electron and 93% of the atoms' spin on one O, it has 2 Mg at 2.02 to 2.10 Å and 2 Ba at 2.94 Å, where F had 2 Mg at 1.97 to 2.10 Å and 2 Ba at 2.98 Å. At a charge of +1, with two unpaired electrons and 83% of the atoms' spin on one O, it has 2 Mg at 2.14 to 2.19 Å and 2 F at 2.33 Å, where F had 2 Mg at 1.97 to 2.10 Å.", "In the study in r²SCAN, the last hole at a charge of +1 is bound hardly more deeply, if at all, than one that traps itself in the perfect crystal, which gains 1.97 eV with its self-interaction avoided. So it may belong or pass to the host, and that charge may not be stable. HSE06 often makes so wide a gap too narrow, by a few tenths of an eV or, in the widest, by over 2 eV, so levels may lie further from one edge or both than is given, and one just inside the true gap may be missed."]}, "run_times": {"this_property": ["Our DFT code, r²SCAN single point (30 atoms, 24 k-points): 8 s on 16 vCPUs (Intel Xeon).", "Our DFT code, HSE06 single point with band energies (30 atoms, 16 k-points, bands at 1 k-point): 2.1 min on 16 vCPUs (AMD EPYC).", "Our DFT code, r²SCAN single point with band energies (30 atoms, 48 k-points, bands at 4 k-points): 13 s on 16 vCPUs (AMD EPYC).", "Our DFT code, r²SCAN DFPT Γ-point phonons, permittivity and Born charges with their ground state (30 atoms, 24 k-points, further k-points of its own for the field's response): 5 s on one H100 GPU.", "pydefect, finite-size charge corrections, 14 runs: 2 to 3 s each on 4 vCPUs, summing to 31 s.", "Its runs, timed or not, include those on the perfect crystal, and the semilocal search for the defect's structures."]}}